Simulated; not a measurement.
{"formula": "BaMg2F6", "space_group": "P4/mmm", "property": "surface energy and band edges", "of": {"face": "(1 0 0)", "termination": "half a plane of BaF2, with Mg2F4 at 1.98 Å beneath it as cut"}, "method": {"name": "r²SCAN on a slab, with HSE06 for the band edges that are marked so", "program": "dft", "known_error": "In our tests on ten faces, ionisation energies were on average 0.4 eV off in HSE06 and 0.8 in r²SCAN, and up to 1.1 and 1.7 too low (MgO), and seven faces' affinities 0.3 and 0.4 eV off on average, and up to 0.9 and 1.2; the surface energy is untested."}, "notes": ["The band edges are the crystal's own, and leave out the face's states in the gap.", "The cut leaves half of one plane on each side, and a face that ends in a whole plane can have very different values.", "The cut breaks 12.2 Ba–F (2.74 to 2.79 Å) and 6.1 Mg–F (2.02 Å) bonds per nm², for the two new faces together.", "The slab is bare and stoichiometric. A learned potential (PET-OMat) chose its cut and starting positions, from which r²SCAN relaxed it, with its middle held. A reconstruction may have been missed.", "The remaining notes are on the crystal's structure and ground state.", "The gap of a halide in r²SCAN is typically 25 to 35% too narrow, by our tests."], "caution": "Some of these results are doubtful; see the notes after them.", "structure": {"cell": {"a": 3.951, "c": 8.314}, "sites": [["Ba", "1a", 0, 0, 0], ["Mg", "2h", 0.5, 0.5, 0.2761], ["F", "1c", 0.5, 0.5, 0], ["F", "1d", 0.5, 0.5, 0.5], ["F", "4i", 0, 0.5, 0.2277]], "relaxed_in": "r²SCAN", "starting_structure": "a calculated one, made by putting other elements into a structure from the Materials Project or the Crystallography Open Database and relaxing it with the learned potential PET-OMat", "slab": {"atoms": 90, "thickness_A": 19.8, "surface_cell": {"a": 3.95, "b": 16.63, "gamma": 90.0}}}, "values": {"surface_energy_J_per_m2": 0.54, "ionisation_energy_eV": 7.84, "electron_affinity_eV": -0.23, "ionisation_energy_hse06_eV": 8.94, "electron_affinity_hse06_eV": -0.45, "gap_at_face_eV": 6.93, "filled_surface_states_above_valence_top_eV": 0.19, "empty_surface_states_below_conduction_bottom_eV": 0.94, "tensile_surface_stress_averaged_over_directions_N_per_m": 1.2, "outer_atoms_move_out_from_slab_middle_A": {"F": -0.04, "Ba": -0.1}}, "ground_state": {"method": "r²SCAN", "program": "dft", "energy_above_hull_meV_per_atom": 44, "magnetic_order": "none"}, "notes_on_the_results": {"notes": ["The lowest of the face's empty states lies only 0.72 eV under the vacuum level, and so may reach well outside the face.", "The gap is wider than any in our tests, so the band edges may be off by more than in those.", "Another cut of this face gives 0.55 J/m², as the mean of its two sides."]}, "run_times": {"this_property": ["The learned potential PET-OMat, first guess at the structure, which DFT may not use (9 atoms): 10 s on 4 vCPUs (AMD EPYC).", "The learned potential PET-OMat, screening and relaxations of candidate slabs, 3 runs (at most 128 atoms): from 74 s (1 face) to 6.6 min (12 faces) on 16 vCPUs (AMD EPYC), summing to 10 min.", "r²SCAN relaxation in a fixed cell, 3 runs (cell with vacuum): from 48 s (54 atoms, 5 k-points, 4 steps) to 4.2 min (54 atoms, 6 k-points, 5 steps) on 4 vCPUs, summing to 5.9 min.", "r²SCAN single point, 6 runs: from 7 s (18 atoms, 63 k-points) to 89 s (54 atoms, 12 k-points, cell with vacuum) on 4 vCPUs, summing to 3.6 min.", "r²SCAN relaxation in a fixed cell, 5 runs (cell with vacuum): from 17 s (27 atoms, 10 k-points, 5 steps) to 49 s (90 atoms, 6 k-points, 6 steps) on 16 vCPUs, summing to 2.4 min.", "r²SCAN single point, 7 runs (cell with vacuum): from 8 s (54 atoms, 4 k-points) to 74 s (90 atoms, 12 k-points) on 16 vCPUs, summing to 4.0 min.", "r²SCAN single point, 4 runs: from 9 s (9 atoms, 126 k-points) to 31 s (54 atoms, 4 k-points, cell with vacuum) on 4 vCPUs, summing to 95 s.", "r²SCAN single point with band energies, 4 runs (cell with vacuum): from 22 s (45 atoms, 18 k-points, bands at 26 k-points) to 3.5 min (90 atoms, 12 k-points, bands at 21 k-points) on 16 vCPUs, summing to 7.2 min.", "r²SCAN single point with band energies, 2 runs (9 atoms, bands at 1 k-point): 6 s (75 k-points) and 6 s (64 k-points) on 4 vCPUs (Intel Xeon).", "HSE06 single point with band energies (9 atoms, 75 k-points, bands at 2 k-points): 5 s on 16 vCPUs (AMD EPYC).", "HSE06 single point, 4 runs (cell with vacuum): from 39 s (27 atoms, 8 k-points) to 2.2 min (45 atoms, 6 k-points) on 16 vCPUs (Intel Xeon), summing to 6.2 min.", "Together these used 8.8 vCPU-hours.", "These runs were for 4 cuts of its faces together."]}}